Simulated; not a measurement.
{"formula": "Ca2FeReO6", "space_group": "P2_1/c", "property": "orbital make-up of the electronic states", "method": {"name": "r²SCAN+U (U = 2.5 eV on Fe), with Löwdin's projections of the states", "program": "our DFT code", "known_error": "In our tests on eleven compounds of Cr to Ni, VASP's U, which acts on other orbitals than our DFT code's, gave the d states 1 to 9 points more of the valence edge, in one made the lowest empty state another band's, and moved the d states' centre up by up to 0.4 eV and the anion's p down by up to 0.6 in the five where those were compared, while another choice of orbitals often changes a share by 10 to 60% of itself."}, "notes": ["Our DFT code projects the states on free atoms' orbitals, made orthogonal by Löwdin's method, and our own script averages over energy, so counts and shares are approximate.", "A shell's centre is the mean energy of the middle 80% of its filled states, over all its element's atoms, and its marks are the means around their 10% and 90% points. Its count includes its share of the bonds, so a formally empty shell has one too.", "What a shell has below the lowest energy that is counted, as in the 2s bands of N, O and F, is left out, so its count can be short.", "Energies are from the valence-band top, and states are counted down to −12 eV. A shell may have gaps between its marks, so its centre is a mean and needn't be a level. Weight in a distant band can pull a mark far out, and the centre too.", "The U lowers the filled states of the shell that it acts on and raises the empty ones, so these figures depend on its size.", "The shares of the highest filled and the lowest empty state are means over any states that are degenerate with them. Those within 0.3 eV can differ, since a flatter band nearby can outweigh that state.", "The rest of the states lies in shells that aren't named, such as most elements' outer s, or in no orbital, as between the atoms. Most metals' empty p shells aren't projected on, so their neighbours' counts and shares take in part of that weight.", "The empty d shell of Ca is projected on for the shares, and not for the counts.", "The d shell of Ca is wide enough to take in part of the neighbours' states, so its weight in the filled states can be too high.", "These states are calculated without spin–orbit coupling, which would split Re 5d.", "The remaining notes are on the crystal's structure and ground state.", "The magnetic orders were compared without spin–orbit coupling, which is strong on Re, and can change which is lowest.", "r²SCAN+U can choose the wrong magnetic order, or give one to a crystal that really has none."], "caution": "The crystal's structure or ground state is in some doubt; see the notes after the results.", "structure": {"cell": {"a": 5.416, "b": 5.641, "c": 9.308, "beta": 124.95}, "sites": [["Ca", "4e", 0.2325, 0.0593, 0.7465], ["Fe", "2a", 0, 0, 0], ["Re", "2d", 0.5, 0, 0.5], ["O", "4e", 0.1619, 0.1896, 0.4518], ["O", "4e", 0.2736, 0.7215, 0.4515], ["O", "4e", 0.3489, 0.0298, 0.2543]], "relaxed_in": "r²SCAN+U (U = 2.5 eV on Fe)", "starting_structure": "a calculated one from the Materials Project"}, "values": {"filled_shells": {"Fe 3d": {"electrons_per_atom": 6.1, "centre_eV": -4.29, "lower_mark_eV": -7.0, "upper_mark_eV": -1.0}, "Re 5d": {"electrons_per_atom": 4.1, "centre_eV": -6.21, "lower_mark_eV": -7.8, "upper_mark_eV": -0.8}, "O 2p": {"electrons_per_atom": 5.1, "centre_eV": -4.7, "lower_mark_eV": -7.4, "upper_mark_eV": -2.8}}, "shares_within_0.3_eV_of_the_valence_band_top_percent": {"Re 5d": 46, "O 2p": 33, "Fe 3d": 14, "Ca 3d": 3, "the rest": 3}, "shares_within_0.3_eV_of_the_conduction_band_bottom_percent": {"Re 5d": 54, "O 2p": 34, "Fe 3d": 4, "Ca 3d": 3, "the rest": 4}, "shares_of_the_highest_filled_state_percent": {"Re 5d": 46, "O 2p": 36, "Fe 3d": 14, "Ca 3d": 2, "the rest": 3}, "shares_of_the_lowest_empty_state_percent": {"Re 5d": 56, "O 2p": 32, "Ca 3d": 5, "Fe 3d": 3, "the rest": 4}, "other_spins_edge_below_the_valence_band_top_eV": 1.37, "other_spins_edge_above_the_conduction_band_bottom_eV": 0.48, "top_and_bottom_have_opposite_spins": false}, "ground_state": {"method": "r²SCAN+U", "program": "our DFT code", "energy_above_hull_meV_per_atom": 0, "magnetic_order": "ferrimagnetic"}, "notes_on_the_results": {"notes": ["The remaining notes are on the crystal's structure and ground state.", "The electrons with a U may settle in several states, and this is the lowest that a search found in this cell.", "The crystal has moments on Re, which has no U, and in our tests on such compounds so narrow a gap in r²SCAN+U was typically a seventh of HSE06's."]}, "run_times": {"this_property": ["Our DFT code, r²SCAN+U single point with density of states, 2 runs (20 atoms, 120 k-points, 800-point k-mesh for the density of states, spin-polarised): 1.7 min each on 16 vCPUs (AMD EPYC).", "Of these, the runs added for the analysis of the shells (methods run: r²SCAN+U) used 27 vCPU-minutes.", "Of these, the runs added for the analysis of the band edges (methods run: r²SCAN+U) used 27 vCPU-minutes.", "A calculation may also rest on runs that weren't added for it."]}}